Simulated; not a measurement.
{"formula": "CH5MnO4P", "space_group": "Pnma", "property": "Bader charges", "method": {"name": "r²SCAN+rVV10, with Bader's analysis of the density", "program": "our DFT code", "known_error": "In our tests on over 100 crystals, our DFT code's and VASP's mean charges of an element differed by 0.01 e in the median, and by about 0.3 e at most, in perchlorates, where our DFT code's match a calculation with all the electrons."}, "notes": ["Sites are numbered by element in the order of the structure's list, and are given only where an element's atoms differ by 0.05 e or more.", "A Bader charge is not an oxidation state: in a salt it's usually smaller, and in an alloy it also counts how the atoms share the space.", "Our own script averages the atoms' charges, and gives any maximum of the density on a bond between two like atoms of a non-metal or metalloid to those atoms.", "The remaining notes are on the crystal's structure and ground state.", "Without a U, the gap in r²SCAN+rVV10 of a compound with moments on an open d shell can be several times too narrow.", "r²SCAN+rVV10 can choose the wrong magnetic order, or give one to a crystal that really has none."], "structure": {"cell": {"a": 16.972, "b": 5.778, "c": 4.82}, "sites": [["Mn", "4c", 0.2359, 0.25, 0.1777], ["H", "4c", 0.4645, 0.25, 0.0321], ["H", "8d", 0.018, 0.5969, 0.2178], ["H", "8d", 0.1472, 0.116, 0.7302], ["C", "4c", 0.4547, 0.25, 0.8084], ["P", "4c", 0.3513, 0.25, 0.7391], ["O", "4c", 0.1443, 0.25, 0.8525], ["O", "4c", 0.3381, 0.25, 0.4285], ["O", "8d", 0.186, 0.5362, 0.3839]], "relaxed_in": "r²SCAN+rVV10", "starting_structure": "a calculated one from the Materials Project"}, "values": {"mean_charges_e": {"Mn": 1.57, "H": 0.28, "C": -0.73, "P": 3.67, "O": -1.48}, "charges_of_unlike_sites_e": {"H1": 0.05, "H2": 0.05, "H3": 0.63, "O1": -1.25, "O2": -1.56, "O3": -1.56}, "mean_basin_volumes_Å3": {"Mn": 10.1, "H": 5.2, "C": 13.0, "P": 3.4, "O": 15.8}}, "ground_state": {"method": "r²SCAN+rVV10", "program": "our DFT code", "energy_above_hull_meV_per_atom": 40, "magnetic_order": "antiferromagnetic"}, "notes_on_the_results": {"notes": ["The basins leave out 2% of the cell, where the density is under 0.001 electrons per bohr³.", "The remaining notes are on the crystal's structure and ground state.", "The crystal's relaxation began in space group Pna2_1 with 48 atoms in the primitive cell, and ended within 0.03 Å of the higher symmetry of space group Pnma."]}, "run_times": {"this_property": ["Our DFT code, r²SCAN+rVV10 single point with Bader charges (48 atoms, 100 k-points, spin-polarised): 1.8 min on 16 vCPUs (AMD EPYC)."]}}